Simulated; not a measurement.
{"formula": "Al3O3N", "space_group": "R-3m", "property": "point defect", "of": {"defect": "interstitial N"}, "method": {"name": "HSE06 supercell at one k-point, with the atoms held where r²SCAN left them after a search in PBEsol, and corrected for its size", "program": "VASP 6.6.1, with our DFT code for the band gap and the permittivities, and pydefect 0.10.1 for the correction"}, "notes": ["Charges from +3 to −3 were calculated, in a supercell of 84 atoms whose images lie 9.8 Å apart. There, at one mean-value k-point, away from Γ, VASP relaxed 36 defect structures with PBEsol, and then, with r²SCAN, the best at each charge that the defect held. A relaxation stops, often at its first step in the second functional, once it is predicted to gain under 4 meV more in the first or 8 meV in the second, and that gain is counted. One that runs out of steps may have up to 50 meV left. The size correction (after Kumagai and Oba) uses a static permittivity of 9.6 to 10.2 by axis.", "The remaining notes are on the crystal's structure and ground state.", "The gap in r²SCAN is typically 20 to 30% too narrow, by our tests."], "caution": "Some of these results are doubtful; see the notes after them.", "structure": {"cell": {"a": 5.617, "c": 13.954}, "sites": [["Al", "3a", 0, 0, 0], ["Al", "6c", 0, 0, 0.3675], ["Al", "9d", 0.5, 0, 0.5], ["O", "18h", 0.1579, 0.8421, 0.0826], ["N", "6c", 0, 0, 0.2376]], "relaxed_in": "r²SCAN", "starting_structure": "a calculated one from the Materials Project"}, "values": {"host_band_gap_eV": 5.85, "stable_charges": [3, 2, 1, 0, -1, -3], "further_charges_may_be_stable": true, "transition_levels": [{"charges": "+3/+2", "above_valence_band_eV": 0.2, "below_conduction_band_eV": 5.65}, {"charges": "+2/+1", "above_valence_band_eV": 1.0, "below_conduction_band_eV": 4.86}, {"charges": "+1/0", "above_valence_band_eV": 2.46, "below_conduction_band_eV": 3.39}, {"charges": "0/-1", "above_valence_band_eV": 3.19, "below_conduction_band_eV": 2.67}, {"charges": "-1/-3", "above_valence_band_eV": 3.44, "below_conduction_band_eV": 2.41}]}, "ground_state": {"method": "r²SCAN", "program": "our DFT code", "energy_above_hull_meV_per_atom": 57, "magnetic_order": "none"}, "notes_on_the_results": {"notes": ["VASP then ran HSE06 on seven of the defect's structures and on the perfect cell, with the atoms held. Those are the states that were stable in r²SCAN or might become so, and the hybrid hasn't tested any other charge. The valence-band top is the perfect cell's highest level, moved by r²SCAN's step from its k-point to the true top, and the gap of 5.9 eV is HSE06's by our DFT code.", "As the Fermi level rises through the gap, the defect's charge goes from +3 to +2, then +1, then 0, then −1, then −3. (+3/+2) lies 0.20 eV above the valence-band top and 5.65 eV below the conduction-band bottom. (+2/+1) lies 1.00 eV above the valence-band top and 4.86 eV below the conduction-band bottom. (+1/0) lies 2.46 eV above the valence-band top and 3.39 eV below the conduction-band bottom. (0/−1) lies 3.19 eV above the valence-band top and 2.67 eV below the conduction-band bottom. (−1/−3) lies 3.44 eV above the valence-band top and 2.41 eV below the conduction-band bottom. It takes more than one electron at once (negative U), and there the charge −2 lies 0.78 eV higher.", "Counting from the valence-band top, the study from r²SCAN's energies, in the same gap, has (+3/+2) at 0.38 eV; (+2/+1) at 1.14 eV; (+1/0) at 2.51 eV; (0/−1) at 3.34 eV; (−1/−3) at 3.51 eV.", "At a charge of −3, it has 4 Al at 1.82 to 1.91 Å, and one O atom has moved 2.4 Å away from it. At a charge of −1, it has 1 N at 1.52 Å and 2 Al at 1.80 Å. At a charge of 0, with one unpaired electron and 83% of the atoms' spin on two N, it has 1 N at 1.39 Å, and one N atom has moved 0.8 Å away from it. At a charge of +1, with two unpaired electrons and 62% of the atoms' spin on one N, it has 1 N at 1.23 Å, and one Al atom has moved 0.8 Å away from it. At a charge of +2, with one unpaired electron and 80% of the atoms' spin on two N, it has 1 N at 1.18 Å, and one Al atom has moved 0.8 Å away from it.", "At a charge of +3, HSE06 leaves a force of 2.9 eV/Å, net of any in the perfect cell, on an atom, so that state might gain up to some tenths of an eV by relaxing.", "That near the valence-band top, and at so high a charge, (+3/+2) may not lie in the gap at all, given the error of the correction for the cell's size. The search stops at a charge of +3, though the defect has more electrons to lose. So a level may be missing where the Fermi level is low.", "Each charge's spin was chosen at a k-point that splits degenerate levels, and in PBEsol unless another came close there, so a higher one may be the true one. Only its likeliest places were calculated, so a lower one may have been missed. At a charge of −3 it has pushed one O so far that it may have taken that atom's site, and left that atom as the interstitial. The two may then cost less apart. Only the nearest neighbours are listed, so longer bonds may be left out.", "In the study in r²SCAN, the last hole at a charge of +3 is bound hardly more deeply, if at all, than one that traps itself in the perfect crystal, which gains 0.80 eV with its self-interaction avoided. So it may belong or pass to the host, and that charge may not be stable. HSE06 often makes so wide a gap too narrow, by a few tenths of an eV or, in the widest, by over 2 eV, so levels may lie further from one edge or both than is given, and one just inside the true gap may be missed.", "Another form of this crystal is 4 meV per atom lower, so this one may be unstable to a distortion that this supercell can't hold."], "on_the_method": {"known_error": "This sort of defect wasn't checked systematically, but donors' levels deeper than 0.1 eV were 0.3 eV from measured ones on average, and anion vacancies' 0.5 eV."}}, "run_times": {"this_property": ["Our DFT code, r²SCAN single point (14 atoms, 4×4×4 k-mesh): 5 s on 4 vCPUs (AMD EPYC).", "Our DFT code, HSE06 single point (14 atoms, 50 k-points): 9 s on 16 vCPUs (AMD EPYC).", "Our DFT code, r²SCAN single point with band energies (14 atoms, 5×5×5 k-mesh, bands at 4 k-points): 9 s on 4 vCPUs (AMD EPYC).", "Our DFT code, r²SCAN DFPT Γ-point phonons, permittivity and Born charges with their ground state (14 atoms, 4×4×4 k-mesh, further k-points of its own for the field's response): 13 s on 16 vCPUs (AMD EPYC).", "pydefect, finite-size charge corrections, 48 runs: 2 to 8 s each on 4 vCPUs, summing to 3.4 min.", "Its runs, timed or not, include those on the perfect crystal, and the semilocal search for the defect's structures."]}}